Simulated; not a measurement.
{"formula": "Pt6CuZn10", "space_group": "P-31m", "property": "electric field gradients and quadrupole couplings", "method": {"name": "r²SCAN", "program": "dft", "known_error": "These runs use's own PAW data, which differ from the ground state's."}, "notes": ["The gradients are for atoms at rest. Vzz is the tensor's principal value of largest size. A coupling is the size of eQVzz/h, for the isotope's tabulated quadrupole moment Q (Stone, IAEA, INDC(NDS)-0833, 2021). A site's number counts its element's sites in the structure's order.", "Spin–orbit coupling is left out, which can move the gradients at and beside Pt. In our tests it moved some heavy elements' by next to nothing, and Bi's in Bi₂Se₃ by over half.", "We haven't compared a gradient at Pt with measurement, so the known error doesn't cover it."], "caution": "Some of these results are doubtful; see the notes after them.", "values": {"sites": {"Pt": {"Vzz_1e21_V_per_m2": -12.9, "asymmetry": 0.07, "Vzz_axis": "at 50° to its shortest bond (to Zn)"}, "Cu": {"Vzz_1e21_V_per_m2": 2.9, "asymmetry": 0.0, "isotope": "63Cu", "quadrupole_coupling_size_MHz": 15.4, "highest_NQR_line_MHz": 7.71}, "Zn1": {"Vzz_1e21_V_per_m2": 3.54, "asymmetry": 0.0, "isotope": "67Zn", "quadrupole_coupling_size_MHz": 10.4, "highest_NQR_line_MHz": 3.13}, "Zn2": {"Vzz_1e21_V_per_m2": -0.47, "asymmetry": 0.0, "isotope": "67Zn", "quadrupole_coupling_size_MHz": 1.38, "highest_NQR_line_MHz": 0.415}, "Zn3": {"Vzz_1e21_V_per_m2": 3.8, "asymmetry": 0.05, "isotope": "67Zn", "quadrupole_coupling_size_MHz": 11.2, "highest_NQR_line_MHz": 3.36}}}, "structure": {"cell": {"a": 7.411, "c": 5.193}, "sites": [["Pt", "6k", 0.3565, 0, 0.1892], ["Cu", "1a", 0, 0, 0], ["Zn", "2c", "1/3", "2/3", 0], ["Zn", "2d", "1/3", "2/3", 0.5], ["Zn", "6k", 0.292, 0, 0.677]], "relaxed_in": "r²SCAN", "starting_structure": "a calculated one from the Alexandria database"}, "ground_state": {"method": "r²SCAN", "program": "dft", "energy_above_hull_meV_per_atom": 89, "magnetic_order": "none"}, "notes_on_the_results": {"notes": ["Among the atoms of Pt, Vzz lies along 3 different directions.", "By Löwdin's projections in the DFT code, Pt's d orbitals hold 9.39 electrons, and dxy + dx²−y² − (dxz + dyz)/2 − dz² is +0.02, with z along the axis of Vzz. These counts move charge from anions to cations, so they compare only between sites with like neighbours, and to about 0.03 electron. A positive imbalance makes Vzz more positive, but uneven p orbitals, which aren't counted, often outweigh it.", "The gradient at Pt is what is left of large parts that cancel.", "At Cu, Zn1, Zn2 and Zn3, a coarser mesh of k-points may change the gradient by up to a quarter, or by 0.04 × 10²¹ V/m² where it is small."]}, "run_times": {"this_property": ["r²SCAN single point with electric field gradients (17 atoms, 768 k-points): 1.7 min on 4 vCPUs (Intel Xeon).", "r²SCAN single point with electric field gradients on a coarser k-mesh as a check (17 atoms, 490 k-points): 33 s on 4 vCPUs (Intel Xeon).", "r²SCAN single point (17 atoms, 490 k-points): 32 s on 16 vCPUs (Intel Xeon).", "Together these used 17 vCPU-minutes."]}}